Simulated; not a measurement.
{"series": "recombinative desorption, as the crystal changes (reaction: C₂H₅* + H* → C₂H₆(g); face: (110); cover of the other sites: none; site: two bonded surface atoms)", "what_changes": "the crystal", "about": "These values are gathered from the members' own records, and the series may have further members that aren't given here. A pair of members is compared in the methods that have both. The methods disagree on it if two put it in opposite orders, each by more than any stated margin, and it's otherwise too close to tell if one is within that margin. Signs are counted likewise. A percentage is null where the mean size is within the margin. Agreement between methods doesn't show that they're right.", "quantities": [{"quantity": "the barrier from the lowest earlier minimum on the surface to the saddle, in eV", "methods_and_checks": ["Plane-wave PAW DFT on slabs in the DFT code, with no zero-point terms. A learned potential proposed the structures, r²SCAN+rVV10 converged them, and any other method is a single point on those. This sort of step missed our check against measurements. Against 6 measured barriers to the desorption of H₂ from Si, Ge and diamond, and of HCl and HBr from Ge, with zero-point terms added and the lowest of our mechanisms for each, r²SCAN+rVV10 was off by 0.33 eV on average (15% of their mean size), and too high in 4. On the same structures the error was 0.34 eV (15%) in HSE06-D3(BJ), 0.43 eV (19%) in rev-vdW-DF2, 0.49 eV (21%) in RPBE. Of 8 differences over 0.3 eV between those cases, r²SCAN+rVV10 had the right sign in 8, and was off by 0.63 eV (39%) on average. Most of the references rest on desorption peaks with an assumed prefactor, and are uncertain by about 15%. The largest misses, on diamond, are each for one mechanism. RPBE has no dispersion term, so can put a state that dispersion binds, as it does a large adsorbed molecule, far too high. The methods' agreement is therefore also counted without it."], "members": [{"member": "AlAs, at two bonded surface atoms (Al–C₂H₅ and As–H)", "note": "Its own record lists a doubt.", "r²SCAN+rVV10": 1.25, "HSE06-D3(BJ)": 1.34, "rev-vdW-DF2": 1.2, "RPBE": 1.24, "ωB97M-V": 1.54}, {"member": "AlSb, at two bonded surface atoms (Al–C₂H₅ and Sb–H)", "r²SCAN+rVV10": 1.1, "HSE06-D3(BJ)": 1.21, "rev-vdW-DF2": 1.05, "RPBE": 1.1, "ωB97M-V": 1.43}, {"member": "GaAs, at two bonded surface atoms (Ga–C₂H₅ and As–H)", "note": "Its own record lists a doubt.", "r²SCAN+rVV10": 1.47, "HSE06-D3(BJ)": 1.55, "rev-vdW-DF2": 1.39, "RPBE": 1.44, "ωB97M-V": 1.74}, {"member": "GaSb, at two bonded surface atoms (Ga–C₂H₅ and Sb–H)", "r²SCAN+rVV10": 1.26, "HSE06-D3(BJ)": 1.36, "rev-vdW-DF2": 1.18, "RPBE": 1.24, "ωB97M-V": 1.56}, {"member": "InAs, at two bonded surface atoms (In–C₂H₅ and As–H)", "r²SCAN+rVV10": 1.42, "HSE06-D3(BJ)": 1.51, "rev-vdW-DF2": 1.35, "RPBE": 1.42, "ωB97M-V": 1.71}, {"member": "InP, at two bonded surface atoms (In–C₂H₅ and P–H)", "note": "Its own record lists a doubt.", "r²SCAN+rVV10": 1.69, "HSE06-D3(BJ)": 1.78, "rev-vdW-DF2": 1.64, "RPBE": 1.7, "ωB97M-V": 1.97}, {"member": "InSb, at two bonded surface atoms (In–C₂H₅ and Sb–H)", "r²SCAN+rVV10": 1.22, "HSE06-D3(BJ)": 1.33, "rev-vdW-DF2": 1.16, "RPBE": 1.23, "ωB97M-V": 1.54}], "agreement": {"margin": 0.03, "all methods but RPBE": {"on_each_member's_sign": {"agree": 7, "disagree": 0}, "on_each_pair's_order": {"agree": 17, "disagree": 0, "too_close_to_tell": 4}}, "all methods": {"on_each_member's_sign": {"agree": 7, "disagree": 0}, "on_each_pair's_order": {"agree": 17, "disagree": 0, "too_close_to_tell": 4}}, "HSE06-D3(BJ) against r²SCAN+rVV10": {"on_each_member's_sign": {"agree": 7, "disagree": 0}, "on_each_pair's_order": {"agree": 18, "disagree": 0, "too_close_to_tell": 3}, "mean_difference": 0.0957, "mean_absolute_difference_as_percent_of_the_mean_size": 7.1, "mean_absolute_difference_in_changes_between_members_as_percent_of_their_mean_size": 5.7}, "rev-vdW-DF2 against r²SCAN+rVV10": {"on_each_member's_sign": {"agree": 7, "disagree": 0}, "on_each_pair's_order": {"agree": 18, "disagree": 0, "too_close_to_tell": 3}, "mean_difference": -0.0629, "mean_absolute_difference_as_percent_of_the_mean_size": 4.7, "mean_absolute_difference_in_changes_between_members_as_percent_of_their_mean_size": 7.0}, "ωB97M-V against r²SCAN+rVV10": {"on_each_member's_sign": {"agree": 7, "disagree": 0}, "on_each_pair's_order": {"agree": 17, "disagree": 0, "too_close_to_tell": 4}, "mean_difference": 0.297, "mean_absolute_difference_as_percent_of_the_mean_size": 22.1, "mean_absolute_difference_in_changes_between_members_as_percent_of_their_mean_size": 11.1}, "RPBE against r²SCAN+rVV10": {"on_each_member's_sign": {"agree": 7, "disagree": 0}, "on_each_pair's_order": {"agree": 17, "disagree": 0, "too_close_to_tell": 4}, "mean_difference": -0.00571, "mean_absolute_difference_as_percent_of_the_mean_size": 0.9, "mean_absolute_difference_in_changes_between_members_as_percent_of_their_mean_size": 7.8}}}, {"quantity": "the largest rise on the whole way from the reactants to the products, any desorption included, in eV", "methods_and_checks": ["Plane-wave PAW DFT on slabs in the DFT code, with no zero-point terms. A learned potential proposed the structures, r²SCAN+rVV10 converged them, and any other method is a single point on those. This sort of step missed our check against measurements. Against 6 measured barriers to the desorption of H₂ from Si, Ge and diamond, and of HCl and HBr from Ge, with zero-point terms added and the lowest of our mechanisms for each, r²SCAN+rVV10 was off by 0.33 eV on average (15% of their mean size), and too high in 4. On the same structures the error was 0.34 eV (15%) in HSE06-D3(BJ), 0.43 eV (19%) in rev-vdW-DF2, 0.49 eV (21%) in RPBE. Of 8 differences over 0.3 eV between those cases, r²SCAN+rVV10 had the right sign in 8, and was off by 0.63 eV (39%) on average. Most of the references rest on desorption peaks with an assumed prefactor, and are uncertain by about 15%. The largest misses, on diamond, are each for one mechanism. RPBE has no dispersion term, so can put a state that dispersion binds, as it does a large adsorbed molecule, far too high. The methods' agreement is therefore also counted without it."], "members": [{"member": "AlAs, at two bonded surface atoms (Al–C₂H₅ and As–H)", "note": "Its own record lists a doubt.", "r²SCAN+rVV10": 1.25, "HSE06-D3(BJ)": 1.34, "rev-vdW-DF2": 1.2, "RPBE": 1.24, "ωB97M-V": 1.54}, {"member": "AlSb, at two bonded surface atoms (Al–C₂H₅ and Sb–H)", "r²SCAN+rVV10": 1.1, "HSE06-D3(BJ)": 1.21, "rev-vdW-DF2": 1.05, "RPBE": 1.1, "ωB97M-V": 1.43}, {"member": "GaAs, at two bonded surface atoms (Ga–C₂H₅ and As–H)", "note": "Its own record lists a doubt.", "r²SCAN+rVV10": 1.47, "HSE06-D3(BJ)": 1.55, "rev-vdW-DF2": 1.39, "RPBE": 1.44, "ωB97M-V": 1.74}, {"member": "GaSb, at two bonded surface atoms (Ga–C₂H₅ and Sb–H)", "r²SCAN+rVV10": 1.26, "HSE06-D3(BJ)": 1.36, "rev-vdW-DF2": 1.18, "RPBE": 1.24, "ωB97M-V": 1.56}, {"member": "InAs, at two bonded surface atoms (In–C₂H₅ and As–H)", "r²SCAN+rVV10": 1.42, "HSE06-D3(BJ)": 1.51, "rev-vdW-DF2": 1.35, "RPBE": 1.42, "ωB97M-V": 1.71}, {"member": "InP, at two bonded surface atoms (In–C₂H₅ and P–H)", "note": "Its own record lists a doubt.", "r²SCAN+rVV10": 1.69, "HSE06-D3(BJ)": 1.78, "rev-vdW-DF2": 1.64, "RPBE": 1.7, "ωB97M-V": 1.97}, {"member": "InSb, at two bonded surface atoms (In–C₂H₅ and Sb–H)", "r²SCAN+rVV10": 1.22, "HSE06-D3(BJ)": 1.33, "rev-vdW-DF2": 1.16, "RPBE": 1.23, "ωB97M-V": 1.54}], "agreement": {"margin": 0.03, "all methods but RPBE": {"on_each_member's_sign": {"agree": 7, "disagree": 0}, "on_each_pair's_order": {"agree": 17, "disagree": 0, "too_close_to_tell": 4}}, "all methods": {"on_each_member's_sign": {"agree": 7, "disagree": 0}, "on_each_pair's_order": {"agree": 17, "disagree": 0, "too_close_to_tell": 4}}, "HSE06-D3(BJ) against r²SCAN+rVV10": {"on_each_member's_sign": {"agree": 7, "disagree": 0}, "on_each_pair's_order": {"agree": 18, "disagree": 0, "too_close_to_tell": 3}, "mean_difference": 0.0957, "mean_absolute_difference_as_percent_of_the_mean_size": 7.1, "mean_absolute_difference_in_changes_between_members_as_percent_of_their_mean_size": 5.7}, "rev-vdW-DF2 against r²SCAN+rVV10": {"on_each_member's_sign": {"agree": 7, "disagree": 0}, "on_each_pair's_order": {"agree": 18, "disagree": 0, "too_close_to_tell": 3}, "mean_difference": -0.0629, "mean_absolute_difference_as_percent_of_the_mean_size": 4.7, "mean_absolute_difference_in_changes_between_members_as_percent_of_their_mean_size": 7.0}, "ωB97M-V against r²SCAN+rVV10": {"on_each_member's_sign": {"agree": 7, "disagree": 0}, "on_each_pair's_order": {"agree": 17, "disagree": 0, "too_close_to_tell": 4}, "mean_difference": 0.297, "mean_absolute_difference_as_percent_of_the_mean_size": 22.1, "mean_absolute_difference_in_changes_between_members_as_percent_of_their_mean_size": 11.1}, "RPBE against r²SCAN+rVV10": {"on_each_member's_sign": {"agree": 7, "disagree": 0}, "on_each_pair's_order": {"agree": 17, "disagree": 0, "too_close_to_tell": 4}, "mean_difference": -0.00571, "mean_absolute_difference_as_percent_of_the_mean_size": 0.9, "mean_absolute_difference_in_changes_between_members_as_percent_of_their_mean_size": 7.8}}}, {"quantity": "the reaction energy, in eV", "methods_and_checks": ["Plane-wave PAW DFT on slabs in the DFT code, with no zero-point terms. A learned potential proposed the structures, r²SCAN+rVV10 converged them, and any other method is a single point on those. This sort of step missed our check against measurements. Against 6 measured barriers to the desorption of H₂ from Si, Ge and diamond, and of HCl and HBr from Ge, with zero-point terms added and the lowest of our mechanisms for each, r²SCAN+rVV10 was off by 0.33 eV on average (15% of their mean size), and too high in 4. On the same structures the error was 0.34 eV (15%) in HSE06-D3(BJ), 0.43 eV (19%) in rev-vdW-DF2, 0.49 eV (21%) in RPBE. Of 8 differences over 0.3 eV between those cases, r²SCAN+rVV10 had the right sign in 8, and was off by 0.63 eV (39%) on average. Most of the references rest on desorption peaks with an assumed prefactor, and are uncertain by about 15%. The largest misses, on diamond, are each for one mechanism. RPBE has no dispersion term, so can put a state that dispersion binds, as it does a large adsorbed molecule, far too high. The methods' agreement is therefore also counted without it."], "members": [{"member": "AlAs, at two bonded surface atoms (Al–C₂H₅ and As–H)", "note": "Its own record lists a doubt.", "r²SCAN+rVV10": 0.02, "HSE06-D3(BJ)": 0.09, "rev-vdW-DF2": -0.06, "RPBE": -0.56, "ωB97M-V": 0.08}, {"member": "AlSb, at two bonded surface atoms (Al–C₂H₅ and Sb–H)", "r²SCAN+rVV10": -0.12, "HSE06-D3(BJ)": -0.03, "rev-vdW-DF2": -0.19, "RPBE": -0.66, "ωB97M-V": -0.01}, {"member": "GaAs, at two bonded surface atoms (Ga–C₂H₅ and As–H)", "note": "Its own record lists a doubt.", "r²SCAN+rVV10": -0.13, "HSE06-D3(BJ)": -0.06, "rev-vdW-DF2": -0.26, "RPBE": -0.77, "ωB97M-V": -0.07}, {"member": "GaSb, at two bonded surface atoms (Ga–C₂H₅ and Sb–H)", "r²SCAN+rVV10": -0.32, "HSE06-D3(BJ)": -0.24, "rev-vdW-DF2": -0.44, "RPBE": -0.92, "ωB97M-V": -0.23}, {"member": "InAs, at two bonded surface atoms (In–C₂H₅ and As–H)", "r²SCAN+rVV10": -0.44, "HSE06-D3(BJ)": -0.38, "rev-vdW-DF2": -0.53, "RPBE": -0.96, "ωB97M-V": -0.37}, {"member": "InP, at two bonded surface atoms (In–C₂H₅ and P–H)", "note": "Its own record lists a doubt.", "r²SCAN+rVV10": -0.1, "HSE06-D3(BJ)": -0.04, "rev-vdW-DF2": -0.16, "RPBE": -0.61, "ωB97M-V": -0.04}, {"member": "InSb, at two bonded surface atoms (In–C₂H₅ and Sb–H)", "r²SCAN+rVV10": -0.7, "HSE06-D3(BJ)": -0.63, "rev-vdW-DF2": -0.76, "RPBE": -1.17, "ωB97M-V": -0.59}], "agreement": {"margin": 0.03, "all methods but RPBE": {"on_each_member's_sign": {"agree": 5, "disagree": 1, "too_close_to_tell": 1}, "on_each_pair's_order": {"agree": 18, "disagree": 0, "too_close_to_tell": 3}}, "all methods": {"on_each_member's_sign": {"agree": 5, "disagree": 1, "too_close_to_tell": 1}, "on_each_pair's_order": {"agree": 18, "disagree": 0, "too_close_to_tell": 3}}, "HSE06-D3(BJ) against r²SCAN+rVV10": {"on_each_member's_sign": {"agree": 5, "disagree": 0, "too_close_to_tell": 2}, "on_each_pair's_order": {"agree": 18, "disagree": 0, "too_close_to_tell": 3}, "mean_difference": 0.0714, "mean_absolute_difference_as_percent_of_the_mean_size": 27.3, "mean_absolute_difference_in_changes_between_members_as_percent_of_their_mean_size": 4.3}, "rev-vdW-DF2 against r²SCAN+rVV10": {"on_each_member's_sign": {"agree": 6, "disagree": 0, "too_close_to_tell": 1}, "on_each_pair's_order": {"agree": 18, "disagree": 0, "too_close_to_tell": 3}, "mean_difference": -0.0871, "mean_absolute_difference_as_percent_of_the_mean_size": 33.3, "mean_absolute_difference_in_changes_between_members_as_percent_of_their_mean_size": 11.5}, "ωB97M-V against r²SCAN+rVV10": {"on_each_member's_sign": {"agree": 5, "disagree": 0, "too_close_to_tell": 2}, "on_each_pair's_order": {"agree": 18, "disagree": 0, "too_close_to_tell": 3}, "mean_difference": 0.08, "mean_absolute_difference_as_percent_of_the_mean_size": 30.6, "mean_absolute_difference_in_changes_between_members_as_percent_of_their_mean_size": 9.2}, "RPBE against r²SCAN+rVV10": {"on_each_member's_sign": {"agree": 6, "disagree": 0, "too_close_to_tell": 1}, "on_each_pair's_order": {"agree": 18, "disagree": 0, "too_close_to_tell": 3}, "mean_difference": -0.551, "mean_absolute_difference_as_percent_of_the_mean_size": 210.9, "mean_absolute_difference_in_changes_between_members_as_percent_of_their_mean_size": 24.7}}}]}